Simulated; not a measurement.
{"formula": "Hf2Ru3Sn", "space_group": "P4/mmm", "property": "plasma frequency and Fermi velocity", "method": {"name": "r²SCAN", "program": "The DFT code and BoltzTraP2 26.3.1", "known_error": "In our tests on 28 metals, its plasma frequencies missed the measured ones by 13% in the median and were mostly too high, most of all in the magnets Fe and FeSn, at 1.7 and 2.6 times the measured."}, "notes": ["The sums over the Fermi surface are at 300 K, without spin–orbit coupling. The plasma frequency is Drude's, unscreened. All electrons are taken to have one mean free path λ, which isn't calculated. Correlations that make electrons heavier are left out."], "caution": "Some of these results are doubtful; see the notes after them.", "values": {"plasma_frequency_eV": 2.01, "rms_fermi_velocity_1e5_m_per_s": 3.2, "resistivity_times_mean_free_path_1e-16_ohm_m2": 50.0, "lowest_plasma_frequency_eV": 0.66, "highest_plasma_frequency_eV": 2.42, "resistivity_times_mean_free_path_along_best_axis_1e-16_ohm_m2": 36.0, "resistivity_times_mean_free_path_along_worst_axis_1e-16_ohm_m2": 224}, "structure": {"cell": {"a": 3.242, "c": 9.534}, "sites": [["Hf", "2g", 0, 0, 0.1696], ["Ru", "1c", 0.5, 0.5, 0], ["Ru", "2h", 0.5, 0.5, 0.3341], ["Sn", "1b", 0, 0, 0.5]], "relaxed_in": "r²SCAN", "starting_structure": "a calculated one from the Alexandria database"}, "ground_state": {"method": "r²SCAN", "program": "dft", "energy_above_hull_meV_per_atom": 92, "magnetic_order": "none"}, "notes_on_the_results": {"notes": ["The plasma frequency is 2.42 eV in the ab plane and 0.66 along c, with a root mean square of 2.01. On their own k-mesh, these sums have 0.25 states per eV and atom at the Fermi level.", "The resistivity times λ is 36.0 × 10⁻¹⁶ Ω m² in the ab plane and 224 along c, with a harmonic mean of 50.0.", "These figures aren't quite converged: between the two densest k-meshes that were used, the lowest, the middle and the highest plasma frequency differ by 0.01, 0.09 and 0.09 eV, and their root mean square by 4%.", "A check of the slopes at some points suggests that the interpolation makes the plasma frequency about 4% too low."]}, "run_times": {"this_property": ["r²SCAN single point with band energies, 7 runs (6 atoms, 432 k-points): from 10 s (bands at 84 k-points) to 24 s (bands at 192 k-points) on 4 vCPUs, summing to 2.2 min.", "r²SCAN single point with band energies, 9 runs (6 atoms, 432 k-points): from 12 s (bands at 1,245 k-points) to 38 s (bands at 1,800 k-points) on 16 vCPUs, summing to 3.6 min.", "BoltzTraP2, band interpolation and Boltzmann transport, 4 runs (6 atoms): from 7 s (8 bands, 84 irreducible k-points) to 13 s (8 bands, 1,245 irreducible k-points) on 4 vCPUs (Intel Xeon), summing to 40 s.", "BoltzTraP2, band interpolation and Boltzmann transport, 2 runs (6 atoms, 8 bands): 50 s (3,318 irreducible k-points) and 7.2 min (9,000 irreducible k-points) on 32 vCPUs (AMD EPYC).", "Together these used 5.4 vCPU-hours."]}}